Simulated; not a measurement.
{"formula": "Ni2GaTe3", "space_group": "P-3m1", "property": "orbital make-up of the electronic states", "method": {"name": "r²SCAN+rVV10, with Löwdin's projections of the states", "program": "our DFT code", "known_error": "In our tests on 61 crystals, our DFT code and VASP agreed within 0.05 eV on a centre and 1 point on a share nine times in ten, but another choice of orbitals often changes a share by 10 to 60% of itself, and typically moves a centre by 0.1 eV, or by 0.3 for an early metal's d and 0.7 for a metal's p."}, "notes": ["Our DFT code projects the states on free atoms' orbitals, made orthogonal by Löwdin's method, and our own script averages over energy, so counts and shares are approximate.", "A shell's centre is the mean energy of the middle 80% of its filled states, over all its element's atoms, and its marks are the means around their 10% and 90% points. Its count includes its share of the bonds, so a formally empty shell has one too.", "Energies are from the Fermi level, and states are counted down to −12 eV, or −17 for Ga 4s, Ga 4p, Te 5s and Te 5p. A shell may have gaps between its marks, so its centre is a mean and needn't be a level. Weight in a distant band can pull a mark far out, and the centre too.", "Densities of states are of both spins, and are converged to about 5%, except beside narrow peaks and in dips. Those at the Fermi level are averaged over about 0.1 eV, so beside a steep edge they take in its tail.", "The rest of the states lies in shells that aren't named, such as most elements' outer s, or in no orbital, as between the atoms. Most metals' empty p shells aren't projected on, so their neighbours' counts and shares take in part of that weight.", "These states are calculated without spin–orbit coupling, which would split Te 5p."], "values": {"filled_shells": {"Ni 3d": {"electrons_per_atom": 8.9, "centre_eV": -2.47, "lower_mark_eV": -4.0, "upper_mark_eV": -1.5}, "Ga 4s": {"electrons_per_atom": 1.7, "centre_eV": -5.55, "lower_mark_eV": -7.4, "upper_mark_eV": -1.3}, "Ga 4p": {"electrons_per_atom": 1.7, "centre_eV": null, "lower_mark_eV": null, "upper_mark_eV": -0.8}, "Te 5s": {"electrons_per_atom": 1.8, "centre_eV": -11.85, "lower_mark_eV": -13.3, "upper_mark_eV": -7.1}, "Te 5p": {"electrons_per_atom": 4.1, "centre_eV": -3.71, "lower_mark_eV": -6.3, "upper_mark_eV": -1.1}}, "states_at_the_fermi_level_per_eV_per_atom": 0.34, "mean_states_per_eV_per_atom_in_ranges_from_the_fermi_level": {"−1.5 to 0 eV": 0.5, "−0.3 to 0 eV": 0.25, "0 to 0.3 eV": 0.42, "0 to 1.5 eV": 0.51}, "shares_at_the_fermi_level_percent": {"Te 5p": 37, "Ni 3d": 34, "Ga 4p": 16, "Ga 4s": 5, "Te 5s": 4, "the rest": 4}, "states_at_the_fermi_level_per_eV_per_atom_of_its_element": {"Ni 3d": 0.35, "Ga 4s": 0.11, "Ga 4p": 0.32, "Te 5s": 0.025, "Te 5p": 0.25}}, "structure": {"cell": {"a": 7.553, "c": 5.236}, "sites": [["Ni", "1a", 0, 0, 0], ["Ni", "3e", 0.5, 0, 0], ["Ga", "2d", "1/3", "2/3", 0.2453], ["Te", "6i", 0.1711, 0.8289, 0.7555]], "relaxed_in": "r²SCAN+rVV10", "starting_structure": "a calculated one from the Alexandria database"}, "ground_state": {"method": "r²SCAN+rVV10", "program": "our DFT code", "energy_above_hull_meV_per_atom": 95, "magnetic_order": "none"}, "notes_on_the_results": {"notes": ["Part of Ga 4p lies far down, among the s bands, which pull its lower mark down to −11.4 eV, and can pull its centre too, which comes out at −3.84 eV, so neither is given as a value.", "Within 1.5 eV of the Fermi level the density of states, per eV and atom and averaged over about 0.1 eV, is highest (0.94) at the lower end of that range. Within 1.5 eV of the Fermi level it is lowest (0.20) at −0.35 eV."]}, "run_times": {"this_property": ["Our DFT code, r²SCAN+rVV10 single point with density of states (12 atoms, 252 k-points, 1,300-point k-mesh for the density of states): 59 s on 16 vCPUs (Intel Xeon)."]}}